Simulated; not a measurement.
{"layers_of": "NH3", "formula": "H3N", "series": "Only the coverage changes.", "face": "D0₂₃-ZrAl₃(110)", "about": "Part of a network of reactions for the thermal atomic layer deposition of ZrAl3 on itself. The slab was cut from the crystal at rev-vdW-DF2's lattice (a = 4.007, c = 17.296 Å), and is 8.6 Å thick, with its lowest 57% of atoms held and Al outermost. In rev-vdW-DF2 it had the lowest surface energy of 26 endings of 5 low-index faces that aren't polar, each in its smallest cell, at chemical potentials midway between those of the film's equilibria with its two neighbouring solids. In rev-vdW-DF2's tests of this slab with Cl, CO and an adatom, a finer k-mesh than the energies' moved an energy of adsorption by up to 0.03 eV (1.9%), a wider cell (where the site was the same) by 0.01 eV (0.7%), and more held layers by 0.05 eV (3.6%), where the percentages are of those energies' mean size. The film is taken to be this form of the crystal, though it may grow in another, or be amorphous.", "method": "Plane-wave PAW DFT in our DFT code. rev-vdW-DF2 made the structures and vibrations, from starts that learned potentials proposed, and r²SCAN+rVV10, optB88-vdW and RPBE are single points on those structures. optB88-vdW is close kin to rev-vdW-DF2, so their agreement shows little. RPBE has no dispersion, so it binds large fragments too weakly, to the slab and to each other. A star marks what is adsorbed. Energies are electronic, with no zero-point energy unless they say so. PET-MAD ran with D3 dispersion. The slab is Al66Zr18, with its lowest 48 atoms held, in a cell of 1.47 nm² by 25 Å, with a dipole correction. Its k-mesh is 2×2 shifted for structures and 3×3 shifted for energies, which are extrapolated from a Gaussian smearing of 0.2 eV. Each energy had a search for lower electronic states. rev-vdW-DF2's also tested for a magnet, and the other methods have spin only where it found one. Each layer is the lowest that was found with every copy whole and touching the slab, and with no atom of the slab over about 1.8 Å from its site. It has to repeat with the cell, so an order that doesn't fit is missed. Copies may not come within bonding distance, of about 1.25 single bonds, except by metal, Si or B atoms, or as bare P. Nothing here tests a layer against breaking up, or against a compound of the film.", "known_errors": ["Against 9 binding energies of H, O and small molecules on Ru, Rh and Ir, derived from measurements, the mean absolute error was 0.33 eV (29% of the mean size) in rev-vdW-DF2, 0.49 (43%) in r²SCAN+rVV10, 0.33 (29%) in optB88-vdW and 0.29 (25%) in RPBE. In rev-vdW-DF2, all of them were too strong. RPBE's error is mostly that of NH₃ and two alkanes, which it binds too weakly or not at all. In rev-vdW-DF2, 7 differences between them of over 0.2 eV (0.61 on average) were 25% off, and 100% had the right sign. So rev-vdW-DF2 missed our pass mark (0.2 eV and 25%, with differences under 50% off and 85% right in sign). Trends between faces are barely tested. No measured case had a halogen, a precursor or a large ligand, or was on Mo or a compound.", "Against the 7 densest layers seen in vacuum on Ru and Rh, the mean absolute error was 0.10 of a layer (17% of the mean size) in rev-vdW-DF2, 0.14 (23%) in r²SCAN+rVV10, 0.10 (17%) in optB88-vdW and 0.08 (14%) in RPBE. Ours end where one more molecule binds by under 30 kT, partly at assumed temperatures, and Cl's and Br's were 56% and 31% too dense in rev-vdW-DF2, though slow sticking may limit the measured ones. Against 2 measured falls of binding with coverage on Ru, the mean absolute error was 0.18 eV (41% of the mean size) in rev-vdW-DF2, 0.15 (34%) in r²SCAN+rVV10, 0.18 (40%) in optB88-vdW and 0.07 (16%) in RPBE. So rev-vdW-DF2 met our pass mark (20% in the layers, and 0.2 eV and 50% in the falls). No measured case was of a large ligand, or on Mo or a compound.", "For 42 random fragments and faces, a search twice as long from another seed differed by 0.010 eV a copy on average over 216 counts (4% of their mean change with coverage), and 0.24 at worst, where no atom of the slab had moved by over 0.8 Å. Where one had, it was 0.037 eV a copy on average over 69 counts (11% of their mean change with coverage), and 0.23 at worst.", "In 54 random cases with no spin in the narrower cells, VASP's r²SCAN+rVV10 gave the changes in a copy's mean energy with coverage within 0.011 eV of this program's on average (2.4% of their mean size), and 0.05 eV at worst."], "search": "At each count the learned potential PET-MAD began 64 to 96 relaxations, of ordered and random arrangements and of changes to the lowest. Another learned potential also ranked the lowest, with short anneals. DFT relaxed up to 4 of each count, and a lower one may exist.", "reaction": "NH3(g) → NH3*", "how_to_read": "A further copy's energy is the mean for those added since the row before. Structures have z from the clean slab's highest atom, and leave out H. Distances between copies leave out H. Only the last listed copy vibrates, with everything else still, and it needn't be a typical one.", "clean_face_in_rev-vdW-DF2": {"sides_Å": [[12.13, 0.0], [-0.21, 12.12]], "repeats_of_its_smallest_cell": 3, "work_function_eV": 4.21, "highest_atoms_Å": "Zr 9.42 6.63 -1.50; Zr 5.44 2.59 -1.50; Zr 1.26 10.68 -1.50; Zr 10.65 1.44 -1.50; Zr 6.47 9.53 -1.50; Zr 2.50 5.49 -1.50; Al 0.51 3.47 -1.13; Al 8.45 11.56 -1.13; Al 4.48 7.51 -1.12; Al 7.44 4.61 -1.13; Al 3.46 0.57 -1.13; Al 11.41 8.65 -1.13; Al 4.97 5.06 0.00; Al 1.00 1.02 0.00; Al 8.94 9.10 0.00; Al 6.94 7.06 0.00; Al 2.97 3.02 0.00; Al 10.91 11.10 0.00; Al 12.02 6.06 -0.31; Al 8.05 2.02 -0.31; Al 3.87 10.10 -0.31; Al 10.03 4.04 -0.31; Al 5.85 12.12 -0.31; Al 1.88 8.08 -0.31"}, "layers": [{"copies": 1, "per_nm²": 0.7, "each_further_copy_eV": {"rev-vdW-DF2": -0.93, "r²SCAN+rVV10": -1.02, "optB88-vdW": -0.92, "RPBE": -0.61, "range": "0.41 eV, 47% of their mean size (0.10 eV without RPBE)", "signs": "agree"}, "in_rev-vdW-DF2": {"copies_by_their_bonds": {"N to 1 Al": 1}, "bonds_to_the_slab_Å": {"N–Al": "2.09"}, "mean_bader_charge_e": -0.05, "work_function_eV": 3.61, "largest_move_of_a_slab_atom_Å": 0.13, "the_last_copy's_wavenumbers_cm-1": "33 59 113 300 576 593 1195 1579 1582 3292 3412 3413", "structure_Å": "N 10.00 4.01 1.91"}}, {"copies": 4, "per_nm²": 2.7, "each_further_copy_eV": {"rev-vdW-DF2": -0.73, "r²SCAN+rVV10": -0.8, "optB88-vdW": -0.73, "RPBE": -0.4, "range": "0.40 eV, 60% of their mean size (0.07 eV without RPBE)", "signs": "agree"}, "mean_of_all_copies_eV": {"rev-vdW-DF2": -0.78, "r²SCAN+rVV10": -0.86, "optB88-vdW": -0.78, "RPBE": -0.45}, "in_rev-vdW-DF2": {"copies_by_their_bonds": {"N to 1 Al": 4}, "bonds_to_the_slab_Å": {"N–Al": "2.09 to 2.10"}, "to_the_nearest_other_copy_Å": "5.39", "mean_bader_charge_e": -0.11, "work_function_eV": 2.33, "largest_move_of_a_slab_atom_Å": 0.09, "the_last_copy's_wavenumbers_cm-1": "55 67 114 294 570 574 1157 1558 1573 3261 3383 3404", "structure_Å": "N 9.82 4.13 1.87; N 2.09 8.00 1.87; N 3.23 2.73 2.12; N 8.68 9.39 2.12"}}, {"copies": 6, "per_nm²": 4.1, "each_further_copy_eV": {"rev-vdW-DF2": -0.54, "r²SCAN+rVV10": -0.52, "optB88-vdW": -0.53, "RPBE": -0.15, "range": "0.39 eV, 90% of their mean size (0.02 eV without RPBE)", "signs": "agree"}, "mean_of_all_copies_eV": {"rev-vdW-DF2": -0.7, "r²SCAN+rVV10": -0.75, "optB88-vdW": -0.7, "RPBE": -0.35}, "in_rev-vdW-DF2": {"copies_by_their_bonds": {"N to 1 Al": 6}, "bonds_to_the_slab_Å": {"N–Al": "2.10"}, "to_the_nearest_other_copy_Å": "4.61", "mean_bader_charge_e": -0.18, "work_function_eV": 2.18, "largest_move_of_a_slab_atom_Å": 0.08, "the_last_copy's_wavenumbers_cm-1": "58 110 127 287 554 577 1124 1548 1566 3227 3347 3378", "structure_Å": "N 8.97 9.11 2.14; N 1.03 1.03 2.14; N 5.00 5.07 2.14; N 1.72 8.29 1.86; N 5.69 12.33 1.86; N 9.87 4.25 1.86"}}, {"copies": 8, "per_nm²": 5.4, "each_further_copy_eV": {"rev-vdW-DF2": -0.23, "r²SCAN+rVV10": -0.18, "optB88-vdW": -0.24, "RPBE": 0.24, "range": "0.48 eV, 216% of their mean size (0.06 eV without RPBE)", "signs": "differ, but only by RPBE's"}, "mean_of_all_copies_eV": {"rev-vdW-DF2": -0.58, "r²SCAN+rVV10": -0.61, "optB88-vdW": -0.58, "RPBE": -0.2}, "in_rev-vdW-DF2": {"copies_by_their_bonds": {"N to 1 Al": 8}, "bonds_to_the_slab_Å": {"N–Al": "2.10 to 2.19"}, "to_the_nearest_other_copy_Å": "3.16 to 4.62", "mean_bader_charge_e": -0.21, "work_function_eV": 2.25, "largest_move_of_a_slab_atom_Å": 0.09, "the_last_copy's_wavenumbers_cm-1": "71 142 154 255 530 546 1125 1547 1563 3205 3318 3356", "structure_Å": "N 4.11 9.64 1.85; N 5.04 5.04 2.13; N 0.42 5.86 1.85; N 1.36 0.80 2.14; N 9.71 4.10 1.87; N 10.45 -0.39 2.00; N 5.88 0.50 1.85; N 9.25 8.74 2.11"}}, {"copies": 9, "per_nm²": 6.1, "each_further_copy_eV": {"rev-vdW-DF2": -0.21, "r²SCAN+rVV10": -0.19, "optB88-vdW": -0.21, "RPBE": 0.33, "range": "0.54 eV, 230% of their mean size (0.02 eV without RPBE)", "signs": "differ, but only by RPBE's"}, "mean_of_all_copies_eV": {"rev-vdW-DF2": -0.54, "r²SCAN+rVV10": -0.56, "optB88-vdW": -0.54, "RPBE": -0.14}, "in_rev-vdW-DF2": {"copies_by_their_bonds": {"N to 1 Al": 9}, "bonds_to_the_slab_Å": {"N–Al": "2.11 to 2.19"}, "to_the_nearest_other_copy_Å": "3.16 to 4.45", "mean_bader_charge_e": -0.23, "work_function_eV": 2.3, "largest_move_of_a_slab_atom_Å": 0.09, "the_last_copy's_wavenumbers_cm-1": "81 106 134 277 527 558 1121 1534 1554 3188 3310 3335", "structure_Å": "N 10.59 -0.55 2.05; N 6.41 7.53 2.05; N 2.44 3.49 2.05; N 5.61 4.47 2.01; N 1.64 0.43 2.01; N 9.58 8.51 2.01; N 10.14 3.91 1.88; N 5.96 12.00 1.88; N 1.98 7.95 1.88"}}], "denser_layers": "With 10 copies PET-MAD's relaxations left no such layer: a copy rose out of contact with the slab (64 starts). DFT didn't try that count. So the last row is where the search ended, and a real layer may saturate before or after it.", "whether_the_methods_agree_on_further_copies": {"margin_eV": 0.05, "on_each_member's_sign": {"agree": 3, "disagree": 2}, "on_each_pair's_order": {"agree": 9, "disagree": 0, "too_close_to_tell": 1}}, "at_equilibrium": {"about": "Which of these counts, or none, has the lowest free energy under 10 Pa of NH3 as an ideal gas. Every copy is given the last one's harmonic vibrations, or the nearest row's where that copy isn't bound as most are, with modes under 50 cm⁻¹ raised to that. The entropy of their arrangement is left out, so it's rough, and it says nothing of how fast the layer forms, or of whether it reacts instead.", "°C": [200, 300, 400], "copies": {"rev-vdW-DF2": [0, 0, 0], "r²SCAN+rVV10": [0, 0, 0], "optB88-vdW": [0, 0, 0], "RPBE": [0, 0, 0]}, "the_next_lowest_in_rev-vdW-DF2": ["1, at +0.16 eV a cell", "1, at +0.37 eV a cell", "1, at +0.58 eV a cell"]}, "run_times": ["a search for a fragment's layers with the learned potential PET-MAD (132 atoms): 2,574 s on 16 vCPUs (AMD EPYC).", "anneals by molecular dynamics, and relaxations with a learned potential, and not DFT, 5 runs (88 to 120 atoms): 94 to 141 s each on one shared H100.", "relaxations with a learned potential, and not DFT, 5 runs (88 to 120 atoms): 1 to 2 s each on one shared H100.", "rev-vdW-DF2 relaxation of a slab in our DFT code, 20 runs (84 to 120 atoms): 33 to 816 s each on 16 vCPUs (AMD EPYC, Intel Xeon).", "rev-vdW-DF2 single point on a slab in our DFT code, with a search for lower electronic states, 7 runs (84 to 120 atoms): 63 to 807 s each on 16 vCPUs (AMD EPYC, Intel Xeon).", "r²SCAN+rVV10 single point on a slab in our DFT code, with a search for lower electronic states, 6 runs (84 to 120 atoms): 99 to 258 s each on 16 vCPUs (AMD EPYC).", "optB88-vdW single point on a slab in our DFT code, with a search for lower electronic states, 6 runs (84 to 120 atoms): 37 to 132 s each on 16 vCPUs (AMD EPYC, Intel Xeon).", "RPBE single point on a slab in our DFT code, with a search for lower electronic states, 6 runs (84 to 120 atoms): 31 to 63 s each on 16 vCPUs (AMD EPYC, Intel Xeon).", "rev-vdW-DF2 force constants of an adsorbate by finite differences in our DFT code, 5 runs (88 to 120 atoms): 285 to 1,127 s each on 16 vCPUs (AMD EPYC, Intel Xeon)."]}